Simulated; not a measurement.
{"formula": "Y3Zr3CuTe2", "space_group": "P-62m", "property": "a calculation that gave no result", "of": {"calculation": "magnetocrystalline anisotropy", "settings": {"functional": "r2SCAN", "self-consistent": false}}, "method": {"name": "magnetocrystalline anisotropy, for the crystal as relaxed in r²SCAN", "program": "dft"}, "caution": "The crystal's structure or ground state is in some doubt; see the notes after the results.", "structure": {"cell": {"a": 7.935, "c": 4.037}, "sites": [["Y", "3f", 0.3983, 0, 0], ["Zr", "3g", 0.7725, 0, 0.5], ["Cu", "1a", 0, 0, 0], ["Te", "2d", "1/3", "2/3", 0.5]], "relaxed_in": "r²SCAN", "starting_structure": "a calculated one from the Open Quantum Materials Database"}, "ground_state": {"method": "r²SCAN", "program": "dft", "energy_above_hull_meV_per_atom": 66, "magnetic_order": "ferromagnetic", "kind_of_order_is_decided_in_this_method": false}, "notes_on_the_results": {"notes": ["The anisotropy is not settled, since the spins' response to spin–orbit coupling could not be solved.", "The remaining notes are on the crystal's structure and ground state.", "The magnetic order is undecided, since the lowest states are too close to rank with confidence. DFT often gives a metal weak moments that the real one lacks, so this one's may not be real."]}, "run_times": {"this_calculation": ["r²SCAN single point with force-theorem magnetic anisotropy, stopped by an error (9 atoms, 225 k-points, spin-polarised): 42 s on 16 vCPUs (AMD EPYC)."]}}